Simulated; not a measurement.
{"material": "amorphous Si₂₃Ge₂₂S₅₅", "family": "infrared chalcogenide glasses", "design": {"base": "S", "second": "Si", "second_percent": 23, "third": "Ge", "third_percent": 22, "fourth": null, "fourth_percent": 0}, "nominal_atomic_percent": {"Ge": 22.0, "S": 55.0, "Si": 23.0}, "method": "One cell of this glass, which learned potentials quenched from the melt and DFT then relaxed. One cell's values scatter about the glass's. The melts were cooled under a load, which was chosen to bring six trial glasses near their measured densities. So fast a quench leaves more disorder than a real glass has, and the composition may really crystallise or unmix. The cells were relaxed in r²SCAN+rVV10 at one k-point, without spin, first by VASP and then more tightly by our DFT code, which moved this cell's atoms by up to 0.25 Å. The density, the neighbours, the spectrum and HSE06's levels are our DFT code's, of the cells as it left them. The moduli, the formation energy and any dielectric constant are VASP's, of the cells as VASP had left them. A cell counts as relaxed if no force is over 0.15 eV/Å. A learned potential proposes how the ions follow a strain or a field, and directions in which it slides are pinned. That can leave one cell's modulus a fifth too high. The moduli are Voigt's averages, an upper bound. Neighbours are counted within 0.4 Å of the sum of their covalent radii but not across four-membered rings, and their means are over the atoms. The mean bond length averages each kind of bond's median. The formation energy is from the elements' crystals and molecules, whose runs had their own cutoff and k-meshes, with no correction. The electrons' responses are plain r²SCAN's. The spectrum is our DFT code's, of independent electrons on a 2×2×2 mesh, with the empty bands raised by HSE06's shift. Tauc's line is fitted where α is 100,000 to 400,000 per cm. The index is at 1550 nm, from that spectrum alone. The index leaves out the defects' absorption, below the Tauc gap or under 0.25 eV in r²SCAN. From that cut up to the foot of the range of Tauc's fit, or to 0.2 eV above the cut if that is higher, ε₂ is capped by a curve of Tauc's form, (1 − cut/E)², which is scaled to meet the spectrum there, so that ε₂ falls to zero with no step. That shape is a choice. The cut, and the share of ε₂ that the cap keeps, are the whole glass's. A nearly gapless cell's index can be a fifth from the others'. In plain r²SCAN this cell's gap is 0.81 eV at Γ, but 0.76 eV on the spectrum's mesh, so a gap at Γ overstates its band gap.", "check_against_measurements": {"summary": "Against measurements on chalcogenide films and glasses, this method's mean error, and its root-mean-square error in a change, were: density 3% low and 4% (32 cases, and 1 with no value); Young's modulus 14% low and 20% (32 cases); index 7% high and 11% (18 cases); dielectric constant κ 4% high and 24% (8 cases, and 2 with no value); Tauc gap 22% low and 29% (27 cases). Over amorphous materials of all sorts, they were 1% high and 2% for 50 bond lengths, and 1% high and 13% for 53 coordination numbers. Between like materials the Tauc gap did no better than predicting no change. There were too few cases to judge dielectric constant κ. No formation energy or thermal conductivity was compared. The check didn't have the cap on the spectrum, or our DFT code's relaxation, spectra and levels, so the errors with those are untested.", "properties": {"density": {"bar": "met", "least_change_taken_as_resolved": "10%"}, "Young's modulus": {"bar": "missed, with an error in a change of 20%, against a bar of 13% and 44% for predicting no change", "least_change_taken_as_resolved": "22%"}, "refractive index": {"bar": "missed, with an error in a change of 11%, against a bar of 3.5% and 22% for predicting no change", "least_change_taken_as_resolved": "13%"}, "mean bond length": {"bar": "missed, with an error in a change of 2.7% among films, against a bar of 2% and 22% for predicting no change", "least_change_taken_as_resolved": "4%"}, "mean coordination number": {"bar": "missed, with an error in a change of 13% (15% among films), against a bar of 10% and 69% for predicting no change", "least_change_taken_as_resolved": "17%"}}, "failed": {"Tauc gap, between like materials": "an error in a change of 29%, against a bar of 9% and 24% for predicting no change"}}, "atoms_in_the_cell": {"Ge": 22, "S": 55, "Si": 23}, "density_g_per_cm3": 2.646, "youngs_modulus_gpa": null, "mean_coordination": 2.86, "mean_bond_length_angstrom": 2.257, "formation_energy_ev_per_atom": -0.407, "refractive_index": 2.407, "tauc_gap_ev": 1.515, "bulk_modulus_gpa": null, "shear_modulus_gpa": null, "electronic_dielectric_constant": 6.29, "hse06_gap_between_levels_at_gamma_ev": 1.143, "failures": ["It gave no ions' response. The learned potential, which proposes the ions' moves, kept sliding into other minima."], "structure_from_the_learned_potential": {"cubic_cell_side_angstrom": 13.59, "positions_angstrom": {"Ge": [[4.32, 3.692, 11.361], [6.334, 0.47, 9.138], [1.982, 6.32, 3.305], [4.355, 5.928, 2.282], [0.652, 7.346, 5.269], [4.492, 12.402, 11.698], [4.03, 1.369, 8.838], [3.786, 1.153, 11.311], [0.846, 12.25, 9.656], [1.341, 9.164, 1.813], [4.673, 3.801, 8.907], [4.306, 11.028, 7.989], [7.224, 2.2, 1.131], [9.713, 12.041, 6.395], [8.152, 6.629, 3.861], [8.733, 0.99, 9.175], [2.208, 11.042, 11.58], [9.814, 12.275, 8.897], [5.859, 11.781, 9.755], [2.694, 12.986, 8.129], [12.07, 13.216, 9.438], [5.502, 7.612, 0.551]], "S": [[9.987, 3.668, 8.337], [11.926, 0.847, 7.504], [11.407, 5.752, 5.837], [13.499, 10.206, 0.26], [10.718, 9.332, 5.959], [6.851, 3.035, 12.521], [8.91, 13.04, 2.722], [6.874, 3.826, 8.35], [4.977, 6.546, 12.119], [4.853, 2.959, 5.645], [10.956, 7.049, 8.775], [0.741, 0.768, 2.153], [8.255, 7.234, 6.381], [4.326, 9.932, 3.82], [0.366, 3.788, 3.319], [0.04, 10.391, 8.404], [11.46, 1.433, 4.057], [11.924, 8.561, 2.809], [2.734, 3.235, 0.63], [7.346, 9.082, 12.2], [11.184, 0.219, 0.541], [5.461, 3.745, 2.28], [7.665, 10.836, 6.422], [6.338, 10.973, 1.258], [3.483, 9.025, 0.438], [8.066, 5.833, 10.694], [4.056, 13.42, 4.754], [11.407, 7.283, 13.078], [7.423, 0.684, 6.95], [1.596, 5.3, 6.068], [13.181, 3.27, 13.455], [10.19, 3.977, 12.554], [1.064, 1.58, 5.702], [9.499, 10.276, 9.918], [2.618, 8.448, 6.669], [4.385, 5.924, 8.123], [6.517, 8.323, 9.184], [5.434, 0.753, 1.136], [11.301, 5.333, 2.115], [12.09, 11.727, 3.24], [1.558, 0.983, 11.8], [10.044, 10.487, 0.479], [2.919, 12.031, 1.743], [5.66, 6.264, 4.344], [7.959, 3.558, 4.958], [1.048, 7.057, 9.137], [8.086, 8.917, 3.468], [1.362, 11.58, 4.945], [0.894, 6.787, 1.112], [11.715, 1.519, 10.713], [13.151, 4.078, 8.607], [8.05, 12.994, 12.75], [2.068, 4.395, 11.041], [8.196, 5.929, 0.624], [3.204, 9.758, 9.761]], "Si": [[7.413, 10.013, 10.228], [8.576, 9.236, 5.478], [11.87, 10.362, 1.6], [11.013, 13.476, 2.649], [6.029, 12.683, 13.552], [2.435, 6.459, 7.596], [1.601, 9.027, 8.543], [3.17, 11.732, 3.852], [6.654, 7.394, 11.094], [6.001, 4.114, 4.281], [1.462, 2.995, 12.452], [9.454, 12.54, 0.695], [11.459, 5.136, 7.922], [6.785, 2.715, 6.567], [10.295, 5.633, 0.27], [12.355, 7.042, 1.38], [0.868, 2.816, 1.494], [4.358, 10.468, 1.742], [10.393, 7.387, 6.77], [2.195, 13.348, 5.865], [11.707, 2.477, 8.832], [8.161, 4.653, 12.454], [0.004, 1.725, 3.882]]}}, "structure_relaxed_by_dft": {"cubic_cell_side_angstrom": 13.599, "positions_angstrom": {"Ge": [[4.553, 3.472, 11.253], [6.336, 0.366, 9.138], [2.105, 7.274, 3.352], [3.99, 5.887, 2.434], [0.554, 7.413, 5.456], [4.513, 12.364, 11.709], [4.014, 1.24, 8.775], [3.844, 1.08, 11.222], [0.803, 12.223, 9.643], [1.44, 9.216, 1.651], [4.708, 3.686, 8.774], [4.219, 10.947, 8.011], [7.389, 2.108, 1.048], [9.429, 12.373, 6.385], [8.109, 6.715, 3.887], [8.636, 1.124, 9.481], [2.165, 11.071, 11.581], [9.688, 12.399, 8.913], [5.802, 11.721, 9.713], [2.623, 12.92, 8.067], [12.022, 13.205, 9.441], [5.254, 7.448, 0.729]], "S": [[10.025, 3.712, 8.42], [11.855, 0.889, 7.538], [11.368, 5.737, 5.847], [13.44, 10.29, 0.277], [10.688, 9.383, 5.977], [6.772, 3.172, 12.443], [8.832, 13.036, 2.674], [6.903, 3.8, 8.268], [5.021, 6.495, 12.166], [5.043, 2.837, 5.442], [11.023, 7.11, 8.75], [0.616, 0.709, 2.18], [8.251, 7.279, 6.395], [4.37, 9.933, 3.761], [0.325, 3.738, 3.389], [13.595, 10.328, 8.476], [11.364, 1.419, 4.079], [11.847, 8.53, 2.816], [2.847, 3.041, 0.891], [7.317, 9.138, 12.16], [11.166, 0.211, 0.567], [6.05, 3.817, 2.069], [7.56, 10.884, 6.485], [6.378, 10.955, 1.221], [3.508, 9.078, 0.319], [8.019, 5.911, 10.566], [4.012, 13.396, 4.726], [11.565, 7.24, 13.043], [7.592, 0.698, 7.049], [1.503, 5.303, 6.094], [13.361, 3.346, 13.476], [10.139, 3.993, 12.46], [0.975, 1.456, 5.725], [9.45, 10.331, 9.829], [2.577, 8.39, 6.78], [4.307, 5.837, 8.193], [6.417, 8.342, 9.167], [5.528, 0.736, 1.12], [11.295, 5.284, 2.043], [11.984, 11.714, 3.3], [1.661, 1.057, 11.816], [10.029, 10.485, 0.469], [2.948, 12.04, 1.695], [5.655, 6.153, 4.3], [8.16, 3.591, 4.97], [1.028, 6.989, 9.261], [7.992, 9.016, 3.55], [1.355, 11.489, 4.875], [0.913, 6.793, 1.253], [11.861, 1.512, 10.748], [13.184, 4.095, 8.665], [8.06, 12.939, 12.669], [2.474, 4.488, 11.39], [8.269, 6.114, 0.446], [3.172, 9.707, 9.849]], "Si": [[7.387, 10.003, 10.177], [8.541, 9.303, 5.553], [11.825, 10.35, 1.645], [10.941, 13.47, 2.674], [6.069, 12.673, 13.553], [2.342, 6.381, 7.653], [1.557, 8.958, 8.657], [3.171, 11.7, 3.805], [6.607, 7.438, 11.103], [6.228, 4.057, 4.118], [1.703, 3.001, 12.654], [9.442, 12.537, 0.661], [11.494, 5.173, 7.947], [6.916, 2.699, 6.462], [10.337, 5.647, 0.181], [12.37, 7.021, 1.4], [0.881, 2.769, 1.595], [4.393, 10.478, 1.685], [10.409, 7.428, 6.749], [2.144, 13.271, 5.797], [11.74, 2.505, 8.89], [8.151, 4.793, 12.349], [13.506, 1.695, 3.903]]}}, "structure_as_vasp_had_left_it": {"cubic_cell_side_angstrom": 13.567, "positions_angstrom": {"Ge": [[4.479, 3.563, 11.238], [6.294, 0.366, 9.129], [2.082, 7.279, 3.357], [3.949, 5.856, 2.452], [0.504, 7.419, 5.442], [4.508, 12.344, 11.709], [3.972, 1.263, 8.789], [3.832, 1.108, 11.249], [0.773, 12.176, 9.67], [1.468, 9.238, 1.658], [4.671, 3.703, 8.752], [4.174, 10.92, 8.03], [7.428, 2.127, 1.057], [9.351, 12.398, 6.377], [8.1, 6.684, 3.873], [8.574, 1.128, 9.604], [2.153, 11.034, 11.596], [9.612, 12.374, 8.922], [5.787, 11.679, 9.712], [2.58, 12.891, 8.094], [11.969, 13.142, 9.447], [5.235, 7.37, 0.737]], "S": [[9.987, 3.615, 8.309], [11.886, 0.817, 7.509], [11.309, 5.735, 5.809], [13.435, 10.331, 0.302], [10.644, 9.37, 6.008], [6.839, 3.1, 12.398], [8.844, 13.048, 2.676], [6.869, 3.795, 8.24], [4.954, 6.409, 12.126], [5.002, 2.843, 5.423], [10.935, 7.03, 8.742], [0.694, 0.73, 2.158], [8.198, 7.272, 6.376], [4.422, 9.886, 3.771], [0.395, 3.759, 3.356], [13.525, 10.298, 8.478], [11.402, 1.468, 4.056], [11.849, 8.54, 2.831], [2.841, 3.119, 0.777], [7.275, 9.045, 12.131], [11.185, 0.227, 0.568], [6.014, 3.808, 2.05], [7.495, 10.872, 6.418], [6.426, 10.912, 1.21], [3.542, 9.059, 0.33], [7.976, 5.847, 10.526], [4.073, 13.314, 4.806], [11.534, 7.293, 13.018], [7.553, 0.702, 7.051], [1.471, 5.305, 6.06], [13.286, 3.318, 13.441], [10.205, 4.031, 12.372], [1.046, 1.48, 5.691], [9.4, 10.263, 9.772], [2.54, 8.394, 6.767], [4.275, 5.845, 8.135], [6.357, 8.284, 9.144], [5.563, 0.733, 1.142], [11.296, 5.297, 2.022], [11.973, 11.719, 3.324], [1.64, 1.006, 11.827], [10.026, 10.481, 0.489], [3.021, 12.018, 1.726], [5.634, 6.143, 4.296], [8.124, 3.562, 4.944], [0.978, 6.964, 9.22], [8.021, 8.986, 3.515], [1.382, 11.461, 4.853], [0.922, 6.818, 1.233], [11.822, 1.511, 10.708], [13.129, 4.072, 8.612], [8.076, 12.919, 12.636], [2.302, 4.428, 11.187], [8.265, 6.047, 0.437], [3.134, 9.653, 9.856]], "Si": [[7.346, 9.928, 10.156], [8.511, 9.291, 5.53], [11.818, 10.36, 1.669], [10.951, 13.476, 2.676], [6.091, 12.645, 13.538], [2.305, 6.381, 7.62], [1.518, 8.934, 8.647], [3.229, 11.652, 3.832], [6.557, 7.352, 11.065], [6.196, 4.049, 4.097], [1.628, 2.996, 12.551], [9.454, 12.535, 0.667], [11.425, 5.121, 7.891], [6.875, 2.69, 6.439], [10.344, 5.66, 0.157], [12.353, 7.046, 1.396], [0.913, 2.79, 1.553], [4.448, 10.442, 1.699], [10.35, 7.407, 6.745], [2.162, 13.23, 5.804], [11.721, 2.455, 8.825], [8.18, 4.725, 12.304], [13.545, 1.719, 3.873]]}}, "notes_on_the_results": {"why_null": "Values of youngs_modulus_gpa, bulk_modulus_gpa and shear_modulus_gpa that aren't known to be sound are left out."}, "run_times": ["melt and quench on a learned NEP in LAMMPS, and an anneal on PET-MAD-S 1.6, 6 runs (100 atoms): 1,039 to 1,468 s each on 4 vCPUs (AMD EPYC).", "r²SCAN+rVV10 relaxation in our DFT code, 6 runs (100 atoms): 39 to 96 s each on 8 vCPUs (AMD EPYC).", "r²SCAN optical spectrum and HSE06 levels in our DFT code, 6 runs (100 atoms): 50 to 95 s each on 16 vCPUs (AMD EPYC, Intel Xeon)."]}